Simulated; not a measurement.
{"formula": "CsFeGaF6", "space_group": "C2", "property": "band gap", "method": {"name": "HSE06, without phonons or spin–orbit coupling", "program": "dft", "known_error": "In our tests on 44 magnetic insulators of 3d metals, HSE06 missed the measured gap, mostly an edge of absorption, by 0.7 eV on average, and was usually too wide."}, "notes": ["The least direct gap is taken within one spin.", "HSE06's band edges were sought on its k-mesh, at points where the ground state's bands lie at or near their edges, and where its own levels pointed to a narrower gap. So a place that symmetry doesn't fix is usually taken from those bands, and is only rough.", "Excitations within a partly filled d shell can absorb light far below this gap.", "Coordinates of k are in the reciprocal axes of the conventional cell.", "The remaining notes are on the crystal's structure and ground state.", "The crystal's structure is within 0.1 Å of space group P312.", "r²SCAN+U can choose the wrong magnetic order, or give one to a crystal that really has none.", "With a U, an order of the d orbitals can distort a crystal far more than it really does."], "caution": "The crystal's structure or ground state is in some doubt; see the notes after the results.", "values": {"band_gap_eV": 3.61, "gap_type": "between opposite spins", "valence_top_at": "near k = (0.59, 0.03, 0.34)", "conduction_bottom_at": "Γ", "least_direct_gap_eV": 3.81, "least_direct_gap_at": "Γ", "sizes_of_the_largest_moments_within_atomic_spheres_μB": {"Fe": 3.51}}, "structure": {"cell": {"a": 5.37, "b": 9.363, "c": 6.459, "beta": 90.05}, "sites": [["Cs", "2a", 0, 0, 0], ["Fe", "2b", 0, 0.3331, 0.5], ["Ga", "2b", 0, 0.666, 0.5], ["F", "4c", 0.1141, 0.511, 0.3339], ["F", "4c", 0.1697, 0.7989, 0.3303], ["F", "4c", 0.2059, 0.1836, 0.3368]], "relaxed_in": "r²SCAN+U (U = 2.5 eV on Fe)", "starting_structure": "a calculated one from the Alexandria database"}, "ground_state": {"method": "r²SCAN+U", "program": "dft", "energy_above_hull_meV_per_atom": 44, "band_gap_eV": 3.02, "magnetic_order": "ferromagnetic", "kind_of_order_is_decided_in_this_method": false}, "notes_on_the_results": {"notes": ["The valence top is in the minority spin, and the conduction bottom in the other.", "The remaining notes are on the crystal's structure and ground state.", "The crystal's relaxation began in space group P312 with 9 atoms in the primitive cell, and didn't keep that symmetry.", "The crystal lies 44 meV per atom above another structure of this formula, one built by analogy with a form of CsAgFeF₆, in space group Imma.", "The magnetic order is undecided, since the lowest states are too close to rank with confidence.", "The gap depends on the order: in r²SCAN+U and on the same k-points, another state, with opposed spins and no net moment, has a gap that is 0.07 eV wider."]}, "run_times": {"this_property": ["HSE06 single point with band energies (9 atoms, 36 k-points, bands at 5 k-points, spin-polarised): 62 s on 16 vCPUs (Intel Xeon)."]}}